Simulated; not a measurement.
{"material": "ZrO2 with In on 6.25% of the cation sites and compensating vacancies on 1.56% of the O sites, as a (111) film at 0% biaxial strain", "series": ["ZrO2 with 2 X on cation sites and 1 anion vacancy, in a cell of 32 formula units, as a (111) film at 0% strain: the element X changes", "Fluorite oxides with 2 In on cation sites and 1 anion vacancy, in a cell of 32 formula units, as a (111) film at 0% strain: the host changes", "ZrO2 with 2 In on cation sites and 1 anion vacancy, in a cell of 32 formula units, as a (111) film: the strain changes"], "method": "Plane-wave PAW DFT in our DFT code, with static nuclei, in a neutral periodic cell of 32 formula units, Zr30In2O63. Structures were searched with the learned potential PET-MAD, which also proposed the steps, and relaxed on r²SCAN+rVV10's forces at the k-point (¼, ¼, ¼). Values in r²SCAN, PBEsol and LDA are each relaxed again in that functional, on its own lattice, and HSE06's are single points on the r²SCAN+rVV10 structures. Energies, gaps and charges are taken on four k-points that include Γ, after a search for lower electronic states, which also tries spin in the main method, and in the others if the gap is narrow. A gap is between the last filled and the first empty level there, a defect's included. The smooth cutoff is centred at 570 eV, or 510 eV in HSE06. The film is a bulk cell with no surfaces, whose plane is held at this strain from the same composition's stress-free polar phase (positive is tensile). It can stretch and shear out of that plane. The polar phase's long axis is a, its polar and spacer layers alternate along b, and its polar axis is c. Space groups are those of the pure oxides. Each phase was tested for a plateau by relaxing its atoms further, towards 0.001 eV/Å, and then its cell if they moved, and any fall of over 0.5 meV per formula unit was kept. The cations are in one fixed quasi-random arrangement. Coordinations are Hoppe's effective ones, with their weighted bond lengths. PET-MAD tried each compensating vacancy or guest anion on each site in turn, separately in each stress-free phase. The search for the tetragonal phase leans against forms in which Hf and Zr lose their eighth bond, and of two searches for a sevenfold phase, one that keeps it whole is preferred to one that half collapses. Each rival phase is clamped to the same plane, in the lowest of the orientations that fit it best. The polar phase has the film's named orientation, and is listed again in its own lowest one, which is the fair match for its rivals. Lattices are in the first one's axes. The orientations that are tried follow the pure phase's shape and symmetry, so with dopants or vacancies an untried one can lie lower. Only a second search, over more orientations, found the monoclinic phase. The first search's cell relaxed to a structure nearer to the polar phase, and ended 20.7 meV per formula unit lower in r²SCAN+rVV10. The other methods keep the main one's orientations, which needn't be their lowest, as the functionals differ in how far they favour a denser one. A phase that wasn't found may last in an orientation that fits less well. Two cells' levels are lined up by the mean electrostatic potential at their O atoms. There is no vibrational, surface or interface energy.", "known_errors": ["The checks against measurements give mean differences, for r²SCAN+rVV10 unless another method is named. Our marks were set beforehand. A value's is in brackets, and changes between compositions or stresses have to be within 50% of their size, with 80% going the right way.", "The polar phase's lattice constants, against measured ones of HfO2 with Ce, Y or Zr and of ZrO2: 0.6% off on 16 values (mark 1%). This met our marks.", "The HSE06 gap, against a film of Hf0.5Zr0.5O2: 6% too high on 1 value (mark 10%). This met our marks.", "The tetragonal phase's energy over the monoclinic's at 0 K, against the heats of that change in hot HfO2 and ZrO2: 28% too high on 2 values (mark 30%); the change is 98% off. This missed our marks.", "Whether the dopants with which one lab found a high remanent polarisation (Y, La, Sr, Ba, Nd, Sm and Er) favour polar over monoclinic HfO2, at 6.25%, more than those with a low one (Al, Ga, In, Mg, Co and Ni): 42 of 42 pairs go the right way. This met our marks. The order within either group wasn't tested.", "Which way HfO2's phases move with more Y, Sr, Ba, Mg or Ce, against experiment: 5 of 6 go the right way. This met our marks. The wrong one is Mg's.", "Other dopants weren't checked, nor the effects of vacancies or strain.", "VASP's r²SCAN+rVV10 differs by 6% on 23 energies (of 36 meV per formula unit on average).", "In undoped crystals, on 33 energies (of 47 meV per formula unit on average), the differences from the RPA are 6% for r²SCAN+rVV10, 33% for r²SCAN, 13% for PBEsol, 35% for LDA and 50% for HSE06.", "A doped cell's stress-free phases are searched twice, the second time harder. So a lower form may remain.", "Another quasi-random arrangement of the dopants changed 84 energies between phases by 24% on average, and 28 meV per formula unit at most."], "energy_over_the_polar_phase_meV_per_formula_unit": {"monoclinic (P2₁/c)": {"r²SCAN+rVV10": 58.0, "r²SCAN": 58.2, "PBEsol": 52.7, "LDA": 57.5, "HSE06": 63.4, "methods_agree_on_the_sign": "yes"}, "antipolar orthorhombic (Pbca)": {"r²SCAN+rVV10": -10.6, "r²SCAN": -7.0, "PBEsol": -8.4, "LDA": -10.4, "HSE06": -4.3, "methods_agree_on_the_sign": "yes"}, "tetragonal (P4₂/nmc)": {"r²SCAN+rVV10": 13.6, "r²SCAN": 18.5, "PBEsol": 14.2, "LDA": -1.0, "HSE06": 20.4, "methods_agree_on_the_sign": "too close to tell"}, "best-oriented polar": {"r²SCAN+rVV10": 0.0, "r²SCAN": 0.0, "PBEsol": 0.0, "LDA": 0.0, "HSE06": 0.0, "methods_agree_on_the_sign": "too close to tell"}}, "lowest_of_these": {"r²SCAN+rVV10": "antipolar", "r²SCAN": "antipolar", "PBEsol": "antipolar", "LDA": "antipolar", "HSE06": "antipolar"}, "changes": {"from": "ZrO2 with In on 6.25% of the cation sites and compensating vacancies on 1.56% of the O sites, stress-free", "the monoclinic (P2₁/c) phase's energy over that of the polar phase in the film's named orientation, in meV per formula unit": {"r²SCAN+rVV10": 90.4, "r²SCAN": 106.1, "PBEsol": 101.2, "LDA": 93.2, "HSE06": 123.6, "methods_agree_on_the_sign": "yes"}, "the antipolar orthorhombic (Pbca) phase's energy over that of the polar phase in the film's named orientation, in meV per formula unit": {"r²SCAN+rVV10": 0.1, "r²SCAN": 0.1, "PBEsol": 0.0, "LDA": 0.0, "HSE06": 0.0, "methods_agree_on_the_sign": "too close to tell"}, "the tetragonal (P4₂/nmc) phase's energy over that of the polar phase in the film's named orientation, in meV per formula unit": {"r²SCAN+rVV10": 1.2, "r²SCAN": 0.9, "PBEsol": 1.4, "LDA": 2.7, "HSE06": 1.2, "methods_agree_on_the_sign": "too close to tell"}, "the polar phase's gap, in eV": {"r²SCAN+rVV10": 0.0, "r²SCAN": 0.0, "PBEsol": 0.01, "LDA": 0.01, "HSE06": 0.01, "methods_agree_on_the_sign": "too close to tell"}, "the polar phase's last filled and first empty levels, in eV": {"HSE06": [0.0, 0.0]}}, "phases": {"polar orthorhombic (Pca2₁)": {"search": "PET-MAD relaxed 17 starts, of which 17 kept this phase, and r²SCAN+rVV10 refined 1.", "r²SCAN+rVV10": {"a_b_c_A": [5.276, 5.069, 5.096], "volume_per_cation_site_A3": 34.07, "by_element": {"In": {"coordination": 6.2, "bond_A": 2.186, "bader_charge_e": 2.0}, "Zr": {"coordination": 6.7, "bond_A": 2.144, "bader_charge_e": 2.69}, "O": {"coordination": 3.4, "bond_A": 2.145, "bader_charge_e": -1.34}}, "mean_anion_shifts_from_fluorite_A": {"tetragonal_along_a": 0.343, "polar_along_c": 0.267, "antipolar_along_c": 0.263}, "mean_stress_in_the_plane_GPa": 0.1, "rms_shift_from_the_pure_phase_A": 0.09}, "r²SCAN": {"a_b_c_A": [5.293, 5.08, 5.109]}, "PBEsol": {"a_b_c_A": [5.265, 5.059, 5.085]}, "LDA": {"a_b_c_A": [5.22, 5.024, 5.045]}, "gap_eV": {"r²SCAN+rVV10": 3.84, "r²SCAN": 3.9, "PBEsol": 3.42, "LDA": 3.41, "HSE06": 4.96}, "lowest_sites_found": [{"what": "anion vacancy", "bonded_sites": ["In", "Zr", "Zr"], "nearest_dopant_A": 2.2}]}, "monoclinic (P2₁/c)": {"search": "PET-MAD relaxed 30 starts, of which 24 kept this phase, and r²SCAN+rVV10 refined 8.", "r²SCAN+rVV10": {"a_b_c_A": [5.087, 5.291, 4.947], "angles_deg": [89.2, 93.9, 89.6], "volume_per_cation_site_A3": 33.21, "by_element": {"In": {"coordination": 5.9, "bond_A": 2.156, "bader_charge_e": 1.99}, "Zr": {"coordination": 6.6, "bond_A": 2.127, "bader_charge_e": 2.67}, "O": {"coordination": 3.3, "bond_A": 2.124, "bader_charge_e": -1.34}}, "mean_stress_in_the_plane_GPa": -7.8}, "r²SCAN": {"a_b_c_A": [5.109, 5.302, 4.957], "angles_deg": [89.2, 93.9, 89.5]}, "PBEsol": {"a_b_c_A": [5.079, 5.285, 4.931], "angles_deg": [89.2, 93.9, 89.5]}, "LDA": {"a_b_c_A": [5.028, 5.248, 4.898], "angles_deg": [89.1, 94.0, 89.6]}, "gap_eV": {"r²SCAN+rVV10": 3.5, "r²SCAN": 3.61, "PBEsol": 3.08, "LDA": 3.03, "HSE06": 4.6}, "last_filled_and_first_empty_levels'_shifts_from_the_polar_phase_eV": {"HSE06": [-0.19, -0.55]}, "lowest_sites_found": [{"what": "anion vacancy", "bonded_sites": ["In", "Zr", "Zr"], "nearest_dopant_A": 2.0}]}, "antipolar orthorhombic (Pbca)": {"search": "PET-MAD relaxed 21 starts, of which 21 kept this phase, and r²SCAN+rVV10 refined 2.", "r²SCAN+rVV10": {"a_b_c_A": [5.26, 5.044, 5.112], "angles_deg": [90.1, 90.0, 90.4], "volume_per_cation_site_A3": 33.91, "by_element": {"In": {"coordination": 6.3, "bond_A": 2.186, "bader_charge_e": 2.01}, "Zr": {"coordination": 6.8, "bond_A": 2.149, "bader_charge_e": 2.69}, "O": {"coordination": 3.4, "bond_A": 2.149, "bader_charge_e": -1.34}}, "mean_stress_in_the_plane_GPa": 0.9}, "r²SCAN": {"a_b_c_A": [5.271, 5.057, 5.126], "angles_deg": [90.1, 90.0, 90.4]}, "PBEsol": {"a_b_c_A": [5.248, 5.035, 5.101], "angles_deg": [90.1, 90.0, 90.4]}, "LDA": {"a_b_c_A": [5.208, 4.999, 5.06], "angles_deg": [90.2, 89.9, 90.3]}, "gap_eV": {"r²SCAN+rVV10": 3.83, "r²SCAN": 3.89, "PBEsol": 3.43, "LDA": 3.41, "HSE06": 4.96}, "last_filled_and_first_empty_levels'_shifts_from_the_polar_phase_eV": {"HSE06": [-0.1, -0.1]}, "lowest_sites_found": [{"what": "anion vacancy", "bonded_sites": ["In", "Zr", "Zr"], "nearest_dopant_A": 2.1}]}, "tetragonal (P4₂/nmc)": {"search": "PET-MAD relaxed 19 starts, of which 19 kept this phase, and r²SCAN+rVV10 refined 3.", "r²SCAN+rVV10": {"a_b_c_A": [5.206, 5.087, 5.093], "angles_deg": [89.9, 90.8, 90.5], "volume_per_cation_site_A3": 33.72, "by_element": {"In": {"coordination": 6.2, "bond_A": 2.202, "bader_charge_e": 2.01}, "Zr": {"coordination": 6.6, "bond_A": 2.155, "bader_charge_e": 2.69}, "O": {"coordination": 3.3, "bond_A": 2.157, "bader_charge_e": -1.35}}, "mean_stress_in_the_plane_GPa": 0.7, "rms_shift_from_the_pure_phase_A": 0.09, "share_of_Hf_and_Zr_with_eight_bonds_of_those_that_vacancies_allow": 1}, "r²SCAN": {"a_b_c_A": [5.229, 5.098, 5.104], "angles_deg": [89.9, 90.8, 90.4]}, "PBEsol": {"a_b_c_A": [5.189, 5.077, 5.082], "angles_deg": [89.9, 90.8, 90.6]}, "LDA": {"a_b_c_A": [5.13, 5.04, 5.045], "angles_deg": [89.9, 91.0, 90.8]}, "gap_eV": {"r²SCAN+rVV10": 4.15, "r²SCAN": 4.14, "PBEsol": 3.61, "LDA": 3.65, "HSE06": 5.23}, "last_filled_and_first_empty_levels'_shifts_from_the_polar_phase_eV": {"HSE06": [-0.13, 0.15]}, "lowest_sites_found": [{"what": "anion vacancy", "bonded_sites": ["In", "Zr", "Zr", "Zr"], "nearest_dopant_A": 2.1}]}, "best-oriented polar": {"search": "PET-MAD relaxed 22 starts, of which 22 kept this phase, and r²SCAN+rVV10 refined 3.", "r²SCAN+rVV10": {"a_b_c_A": [5.276, 5.069, 5.096], "volume_per_cation_site_A3": 34.07, "by_element": {"In": {"coordination": 6.2, "bond_A": 2.186, "bader_charge_e": 2.0}, "Zr": {"coordination": 6.7, "bond_A": 2.144, "bader_charge_e": 2.69}, "O": {"coordination": 3.4, "bond_A": 2.145, "bader_charge_e": -1.34}}, "mean_stress_in_the_plane_GPa": 0.1}, "r²SCAN": {"a_b_c_A": [5.293, 5.08, 5.109]}, "PBEsol": {"a_b_c_A": [5.265, 5.059, 5.085]}, "LDA": {"a_b_c_A": [5.22, 5.024, 5.045]}, "gap_eV": {"r²SCAN+rVV10": 3.84, "r²SCAN": 3.9, "PBEsol": 3.42, "LDA": 3.41, "HSE06": 4.96}, "last_filled_and_first_empty_levels'_shifts_from_the_polar_phase_eV": {"HSE06": [0.0, 0.0]}}, "non-polar orthorhombic (Pbcn)": {"not_found": "It wasn't found without stress, so it wasn't tried as a film."}}, "r²SCAN+rVV10_structure_of_the_polar_phase": {"cell_A": [[10.553, -0.001, -0.008], [0.015, 10.137, -0.008], [0.015, -0.001, 10.192]], "fractional_positions": {"In": "0.0107 0.0127 0.9870; 0.2341 0.5037 0.2550", "Zr": "0.0157 0.0085 0.4981; 0.9859 0.2391 0.2481; 0.9842 0.2414 0.7493; 0.0167 0.5079 0.9992; 0.0151 0.5034 0.5062; 0.9752 0.7214 0.2589; 0.9858 0.7432 0.7499; 0.2522 0.0160 0.2579; 0.2353 0.0097 0.7516; 0.2653 0.2419 0.0031; 0.2669 0.2446 0.5045; 0.2349 0.5091 0.7505; 0.2619 0.7413 0.9986; 0.2627 0.7402 0.4972; 0.5161 0.0077 0.9984; 0.5181 0.0088 0.5009; 0.4875 0.2454 0.2505; 0.4850 0.2430 0.7521; 0.5133 0.5125 0.9972; 0.5144 0.5102 0.4993; 0.4825 0.7411 0.2479; 0.4831 0.7428 0.7485; 0.7365 0.0091 0.2466; 0.7350 0.0098 0.7487; 0.7645 0.2435 0.9995; 0.7665 0.2416 0.4976; 0.7297 0.5056 0.2477; 0.7344 0.5089 0.7497; 0.7675 0.7425 0.9982; 0.7635 0.7434 0.5021", "O": "0.1344 0.1153 0.1290; 0.1200 0.1446 0.3759; 0.1347 0.1418 0.6244; 0.1196 0.1532 0.8730; 0.0665 0.4047 0.1746; 0.1830 0.4089 0.4451; 0.0654 0.4112 0.6862; 0.1859 0.4122 0.9340; 0.1194 0.6639 0.1256; 0.1116 0.6383 0.3812; 0.1354 0.6443 0.6272; 0.1157 0.6411 0.8746; 0.1718 0.9006 0.4073; 0.0687 0.9083 0.6725; 0.1806 0.9056 0.9238; 0.3918 0.1064 0.1280; 0.3716 0.1099 0.3802; 0.3869 0.1068 0.6282; 0.3655 0.1065 0.8786; 0.3149 0.3290 0.1845; 0.4348 0.3420 0.4314; 0.3163 0.3395 0.6843; 0.4318 0.3413 0.9322; 0.3839 0.6112 0.1217; 0.3664 0.6098 0.3753; 0.3835 0.6078 0.6241; 0.3658 0.6076 0.8729; 0.3101 0.8462 0.1739; 0.4266 0.8482 0.4222; 0.3173 0.8441 0.6724; 0.4311 0.8425 0.9256; 0.6363 0.1441 0.1253; 0.6188 0.1430 0.3749; 0.6359 0.1449 0.6253; 0.6138 0.1435 0.8756; 0.5641 0.4123 0.1776; 0.6821 0.4093 0.4284; 0.5655 0.4110 0.6810; 0.6817 0.4107 0.9291; 0.6338 0.6460 0.1248; 0.6140 0.6453 0.3743; 0.6339 0.6438 0.6250; 0.6154 0.6462 0.8742; 0.5719 0.9064 0.1769; 0.6825 0.9083 0.4265; 0.5682 0.9083 0.6765; 0.6837 0.9099 0.9285; 0.8851 0.1062 0.1230; 0.8681 0.1039 0.3732; 0.8850 0.1068 0.6224; 0.8598 0.1141 0.8690; 0.8147 0.3369 0.1828; 0.9345 0.3381 0.4280; 0.8175 0.3436 0.6751; 0.9319 0.3428 0.9294; 0.8771 0.5983 0.1272; 0.8632 0.6025 0.3765; 0.8842 0.6086 0.6263; 0.8651 0.6065 0.8758; 0.8373 0.8464 0.1754; 0.9303 0.8397 0.4269; 0.8173 0.8429 0.6769; 0.9305 0.8380 0.9244"}}, "run_times": ["one phase's search with PET-MAD, and its r²SCAN+rVV10 relaxations in our DFT code, 10 runs (95 atoms): 459 to 3,165 s each on 8 vCPUs (AMD EPYC, Intel Xeon).", "tighter r²SCAN+rVV10 relaxations of the phases in our DFT code, 6 runs (95 atoms): 45 to 117 s each on 8 vCPUs (AMD EPYC, AMD EPYC 9755, Intel Xeon).", "one phase's r²SCAN+rVV10 relaxations in our DFT code as a clamped film, with starts and steps from PET-MAD, 6 runs (95 atoms): 169 to 490 s each on 8 vCPUs (AMD EPYC, AMD EPYC 9755).", "r²SCAN+rVV10 single points in our DFT code, with a search for lower electronic states and Bader charges (95 atoms): 1,144 s on 8 vCPUs (AMD EPYC).", "the phases, bands and saddle relaxed again in r²SCAN, in our DFT code, with steps from PET-MAD, 2 runs (95 atoms): 80 to 1,665 s each on 8 vCPUs (AMD EPYC, AMD EPYC 9755).", "tighter r²SCAN relaxations of the phases in our DFT code, 2 runs (95 atoms): 35 to 216 s each on 8 vCPUs (AMD EPYC, AMD EPYC 9755).", "r²SCAN single points in our DFT code, with a search for lower electronic states (95 atoms): 420 s on 8 vCPUs (AMD EPYC).", "the phases, bands and saddle relaxed again in PBEsol, in our DFT code, with steps from PET-MAD, 2 runs (95 atoms): 57 to 1,163 s each on 8 vCPUs (AMD EPYC, AMD EPYC 9755).", "tighter PBEsol relaxations of the phases in our DFT code, 2 runs (95 atoms): 29 to 193 s each on 8 vCPUs (AMD EPYC, AMD EPYC 9755).", "PBEsol single points in our DFT code, with a search for lower electronic states (95 atoms): 119 s on 8 vCPUs (AMD EPYC).", "the phases, bands and saddle relaxed again in LDA, in our DFT code, with steps from PET-MAD, 2 runs (95 atoms): 61 to 1,227 s each on 8 vCPUs (AMD EPYC, AMD EPYC 9755).", "tighter LDA relaxations of the phases in our DFT code, 2 runs (95 atoms): 28 to 110 s each on 8 vCPUs (AMD EPYC, AMD EPYC 9755).", "LDA single points in our DFT code, with a search for lower electronic states (95 atoms): 105 s on 8 vCPUs (AMD EPYC).", "HSE06 single points in our DFT code, with a search for lower electronic states, 2 runs (95 atoms): 53 to 58 s each on one H100."]}